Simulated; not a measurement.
{"formula": "LiLa4CoO8", "space_group": "Cmmm", "property": "lattice thermal conductivity", "of": {"temperature_K": 600}, "method": {"name": "the phonons' Boltzmann equation with three-phonon, four-phonon and isotope scattering but none by spins, and wave-like tunnelling between branches, on forces from r²SCAN+U", "program": "The DFT code, phono3py 4.13 and FourPhonon 1.3, with our own scripts for the force constants", "known_error": "In our tests near 300 K, some in PBEsol, crystals that were too anharmonic for this method or had imaginary modes came out at 0.3 to 4 times the measured value."}, "notes": ["The crystal is taken as perfectly ordered, and any mixing of its elements on one kind of site, as in a solid solution, would usually lower the conductivity, and greatly if their masses differ widely.", "An element's sites are numbered in the order in which the structure lists them.", "Wavevectors q are in the reciprocal axes of the conventional cell. After ≡ comes the shortest equivalent one.", "The remaining notes are on the crystal's structure and ground state.", "In our tests on oxides, the gap in r²SCAN with a U missed measured ones by 0.5 eV on average, and was about as often too wide as too narrow.", "r²SCAN+U can choose the wrong magnetic order, or give one to a crystal that really has none."], "caution": "Some of these results are doubtful; see the notes after them.", "structure": {"cell": {"a": 5.301, "b": 12.978, "c": 5.304}, "sites": [["Li", "2a", 0, 0, 0], ["La", "4i", 0, 0.3619, 0], ["La", "4j", 0, 0.1373, 0.5], ["Co", "2c", 0.5, 0, 0.5], ["O", "4i", 0, 0.1804, 0], ["O", "4j", 0, 0.3212, 0.5], ["O", "8o", 0.2546, 0, 0.2556]], "relaxed_in": "r²SCAN+U (U = 2.3 eV on Co)", "starting_structure": "a calculated one from the Materials Project"}, "values": {"conductivity_W_per_m_K": null}, "ground_state": {"method": "r²SCAN+U", "program": "dft", "energy_above_hull_meV_per_atom": 0, "magnetic_order": "antiferromagnetic"}, "notes_on_the_results": {"notes": ["The conductivity isn't settled, since at 600 K the calculated widths of its phonons are on average 22.6% of their frequencies, counting none as over 100%, and we trust this perturbation theory only up to 8%. Without four-phonon scattering, whose calculated rates are unsure once they are so high, the mean width would be 7.6%. The fitted force constants give no imaginary phonon.", "The solution itself came to 1.46 W/(m K), as a mean over directions. That and the figures below may be far off, and count as no values. In our tests, crystals that were too anharmonic mostly came out at 0.4 to 0.9 times their measured conductivities, but CuI at 4 times. The force constants were fitted to the forces in 50 randomly displaced supercells, with Born charges found by perturbation theory with PBEsol+U, on the crystal as relaxed in that, with a U of 3.32 eV on Co.", "By direction, the solution came to 1.41 W/(m K) along a, 1.61 along b and 1.36 along c.", "The forces are those of the antiferromagnetic state that was calculated, at 0 K. Its spins or orbitals then have less symmetry than the crystal, so the fit averages the force constants over their domains, and misses the harmonic forces by 1.4%. Heat that the spins carry is left out, and so is their scattering of phonons. That scattering would lower the lattice's part, above all where the spins are disordered. In our test at 300 K, MnF₂, MnO and MnTe, and NiO and Fe₂O₃ with a U, came out at 0.7 to 1.4 times their measured conductivities, but Cr₂O₃ at 3.4 times.", "The heat capacity is 3.01 MJ/(m³ K). In displacements as large as classical thermal motion's, the cubic forces are 18% of the harmonic ones. The strongest bonds set that figure, which says little of a loosely held atom. Over all the modes, most of which carry little heat, the phonons' widths are on average 22.6% of their frequencies, and would be 7.6% without four-phonon scattering. Four-phonon collisions make 41% of the scattering of those that carry the heat.", "Half of the heat is carried by phonons below 182 cm⁻¹, and nine tenths below 586, in a spectrum that reaches 728. Half is carried by free paths of over 0.65 nm, in modes that hold 5.3% of the heat capacity. Half is carried by phonons that are faster than 2.9 km/s, and half by those that live longer than 0.26 ps. These medians follow whichever modes still carry the heat, so more scattering can raise them.", "By frequency, in steps of 100 cm⁻¹ from zero, the shares of the heat are 39, 12, 10, 13, 10, 6 and 8%, with 2% above 700. By branch, counted from the lowest at each wavevector, the first 6 carry 11, 17, 2, 7, 2 and 2%, and the other 36 together 59%.", "These are the 8 modes with the largest shares of the heat on this mesh of 486 wavevectors, each with its number of equivalent wavevectors, its frequency, speed and lifetime, and their joint share: branch 2 at q = (0, 0, 1/9), ×2, 26 cm⁻¹, 3.7 km/s, 14 ps, 4.2%; branch 1 at q = (1/9, 0, 0), ×2, 24 cm⁻¹, 3.5 km/s, 15 ps, 3.9%; branch 2 at q = (1/9, 0, 1/9), ×4, 34 cm⁻¹, 3.4 km/s, 6.7 ps, 3.1%; branch 4 at q = (0, 1/3, 0), ×2, 54 cm⁻¹, 6.2 km/s, 2.4 ps, 2.7%; branch 4 at q = (1/9, 0, 0), ×2, 41 cm⁻¹, 5.5 km/s, 3.6 ps, 2.5%; branch 2 at q = (0, 1/3, 0), ×2, 28 cm⁻¹, 3.1 km/s, 7.0 ps, 2.0%; branch 2 at q = (1/9, 0, 0), ×2, 26 cm⁻¹, 3.7 km/s, 5.8 ps, 1.7%; branch 2 at q = (0, 1/3, 1/9), ×4, 38 cm⁻¹, 3.2 km/s, 3.2 ps, 1.5%. The modes nearest Γ also stand for the longer waves that the mesh misses, so their shares, and those of the lowest frequencies, depend on the mesh. The four-phonon rates are sampled at random, so the lifetime and share of a mode that is scattered mostly that way can be far off.", "It would be 57% higher without four-phonon scattering, the same with one isotope of each element, and the same by relaxation times, which treat every collision as resisting the flow. Tunnelling between modes gives 51% of it, or 0.75 W/(m K), which is left out of the shares of the heat above. Our own correction for the longest sound waves, which phono3py's mesh samples poorly, gives 5% of the conductivity. In grains of 100 nm, whose walls scatter every phonon, it is 1.41 W/(m K), or 97% as much. That includes 0.75 W/(m K) of tunnelling, which was calculated again with the walls' scattering added to the modes' widths. Of the heat in those grains, tunnelling aside, half is carried below 218 cm⁻¹ and nine tenths below 599, and the lowest three branches carry 26%. With tunnelling, the conductivity within such a grain is 1.34 W/(m K) along a, 1.58 along b and 1.31 along c. Tunnelling isn't calculated again for the mean values without four-phonon scattering and with one isotope of each element, but is held at 0.75 W/(m K).", "By the fitted force constants, the lowest optical mode at Γ is 24 cm⁻¹, moving the atoms mostly along c, with 62% of its kinetic energy on O (35% on O1 and 17% on O2) and 38% on La (37% on La2); and the lowest mode of the waves that double the cell, at the zone-boundary point q = (1, 0, 0) ≡ (0, 1, 0), is 46 cm⁻¹, moving the atoms mostly along a, with 67% of its kinetic energy on O (32% on O1 and 23% on O2) and 33% on La (29% on La1). Under 40 cm⁻¹ the fit can be off by tens of cm⁻¹, and can hide a weak instability. A mode can be low because its atoms are heavy, so these shares needn't show which atom is held most loosely.", "At 600 K its phonons are strongly damped. Heat then also shifts their frequencies, which is left out, and can change the value by a third or more.", "In its harmonic spectrum, by frozen waves, a mode at Γ or on the zone's boundary is too soft, beside the calculation's noise, to be sure of its frequency or that it's real."]}, "run_times": {"this_property": ["Drawing of randomly displaced supercells: 2 s on 4 vCPUs (AMD EPYC).", "r²SCAN+U single point, 54 runs (spin-polarised): from 30 s (84 atoms, 4 k-points) to 9.0 min (140 atoms, 2×2×2 k-mesh) on 16 vCPUs, summing to 2.2 h.", "PBEsol+U single point, 2 runs (28 atoms, 36 k-points, spin-polarised): 40 to 57 s each on 4 vCPUs (Intel Xeon).", "PBEsol+U single point (28 atoms, 120 k-points, spin-polarised): 35 s on 16 vCPUs (Intel Xeon).", "PBEsol+U search for the lowest filling of the orbitals (28 atoms, 9 k-points, spin-polarised, light settings): 2.6 min on 4 vCPUs (Intel Xeon).", "PBEsol+U relaxation (28 atoms, 36 k-points, spin-polarised, 6 steps): 61 s on 16 vCPUs (Intel Xeon).", "PBEsol+U single point with band energies, 2 runs (28 atoms, 120 k-points, spin-polarised): 53 s (bands at 49 k-points) and 61 s (bands at 22 k-points) on 16 vCPUs (Intel Xeon).", "PBEsol+U DFPT permittivity and Born charges with their ground state (28 atoms, 45 k-points, further k-points of its own for the field's response, spin-polarised): 2.7 min on 16 vCPUs (AMD EPYC).", "phono3py and FourPhonon, phonon Boltzmann transport with three-phonon scattering and randomly sampled four-phonon processes, after a fit of force constants to given forces (14 atoms, 486 three-phonon q-points): 4.3 min on 16 vCPUs (AMD EPYC).", "Together these used 39 vCPU-hours."]}}